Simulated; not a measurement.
{"material": "amorphous TiO₂ on monolayer WS₂", "family": "amorphous insulators on monolayer channels", "design": {"channel": "WS2", "host": "Ti", "guest": null, "share": 0.1, "nitrogen": 0}, "what": "one periodic stack of amorphous TiO₂ and monolayer WS₂, with two interfaces", "formula": "Ti38W12H8O80S24", "method": "A stack is periodic, with one perfect trigonal prismatic sheet of 12 formula units between the two faces of a film of the insulator. The film was melted and quenched alone by the learned potential PET-MAD, with every mass set to 25 u, and four hydrogens on each face, which extra anions balance (two H₂O in an oxide). Restraints kept it within 21 Å, the anions apart, and each hydrogen on an anion near its face. That potential, with D3's dispersion, laid the sheet on the film and set the stack's height. Then r²SCAN+rVV10 relaxed its atoms for up to about eight steps at Γ, and r²SCAN at one other k-point lined up the sheet and the film's middle by the potentials at their atoms. The insulator's edges are medians over 6 cells of the glass alone, which PET-MAD quenched and r²SCAN relaxed. They are from PBE0 with 1/ε∞ of exact exchange, in one snapshot of PET-MAD's zero-point and 300 K vibrations. The sheet is cut from the 2H crystal, as r²SCAN+rVV10 relaxes that. Its edges are the free sheet's in HSE06, each moved as spin–orbit coupling moves r²SCAN's. The code is our DFT code, but for the crystal, the spin–orbit shifts and the glass's ε∞, which are VASP's.", "check_against_measurements": {"summary": "This method failed its check, against 20 barriers for holes by photoemission on MoS₂ and WS₂ of one or more layers. A change of insulator was 1.31 eV off (root mean square), where 0.5 was allowed and predicting no change gives 1.28. The values were 1.0 eV off, and the worst, one each of TiO₂ and ZnO, 2.5 eV. Three changes of channel on silica were 0.95 eV off, against 0.57. Six conduction edges by internal photoemission were from 0.4 eV too low to 1.4 eV too high. These figures are from before hydrogen was tethered to the anions in the melt. The channel's gap, which the barrier for electrons subtracts, is unchecked, as are the density, the permittivity and the bonds.", "properties": {}}, "caveats": ["The barriers rest on the dipoles of the film's faces, which the potential and the assumed amount of hydrogen set, and the standard errors leave that out. The potential feels no long-range field, and nothing keeps a film unpolarised. So a stack's barriers are for the film's middle, between faces whose own can differ by 2 eV. An insulator that is grown on a sheet may meet it quite differently, and its screening of the sheet's gap isn't included.", "A stack has a gap if r²SCAN gives it over 0.3 eV at its one k-point. The others are averaged in, and the mean is unsound if they are the majority.", "By our own rule, a cell is partly crystallised if its cations' strongest Bragg peak is over half a perfect crystal's. Glassy ones have 0.15 to 0.4 of it, and some lie between.", "The hybrid's gaps of these glasses can miss those of real films by about 2 eV either way. Silica's is 9.9 eV against a measured 8.9 (Afanas'ev and Stesmans, 2000).", "The quick quench leaves defects in some films, such as molecules of water, or silicon with under four anions."], "this_stack": {"electron_barrier_ev": 0.442, "hole_barrier_ev": 2.13, "r2scan_gap_at_one_k_point_ev": 2.018}, "mean_of_all_stacks": {"electron_barrier_ev": -0.002, "hole_barrier_ev": 2.573, "percent_with_a_gap": 100.0}, "partly_crystallised": false, "strongest_bragg_peak_of_the_cations": 0.279, "closest_pair_across_without_hydrogen": {"atoms": "S–O", "angstrom": 2.98}, "hydrogens_on_no_anion": 0, "oxygens_with_two_or_more_hydrogens": 1, "quench_ps": 13.8, "structure_from_learned_potential": {"lattice_angstrom": [[10.97, 0.0, 0.0], [-5.485, 9.5, 0.0], [0.0, 0.0, 24.458]], "sites_fractional": [["W", 0.1478, 0.6556, 0.0651], ["S", 0.8132, 0.3202, 0.0018], ["S", 0.8139, 0.3238, 0.1291], ["W", 0.3136, 0.9894, 0.0663], ["S", 0.9816, 0.6568, 0.0017], ["S", 0.9779, 0.6534, 0.1274], ["W", 0.1476, 0.1558, 0.0659], ["S", 0.8141, 0.8225, 0.0017], ["S", 0.8144, 0.8222, 0.1295], ["W", 0.314, 0.4894, 0.0657], ["S", 0.9805, 0.1556, 0.002], ["S", 0.9806, 0.1558, 0.1293], ["W", 0.4812, 0.8226, 0.0659], ["S", 0.1469, 0.4888, 0.0016], ["S", 0.1465, 0.4895, 0.1293], ["W", 0.4805, 0.3234, 0.0661], ["S", 0.1482, 0.9896, 0.002], ["S", 0.1465, 0.9888, 0.1299], ["W", 0.6471, 0.6556, 0.0655], ["S", 0.314, 0.3226, 0.002], ["S", 0.3136, 0.323, 0.1299], ["W", 0.8136, 0.9886, 0.0659], ["S", 0.4807, 0.6562, 0.0018], ["S", 0.4808, 0.6558, 0.1297], ["W", 0.6475, 0.1555, 0.0662], ["S", 0.3148, 0.8236, 0.002], ["S", 0.3132, 0.8219, 0.1294], ["W", 0.8122, 0.4874, 0.0644], ["S", 0.4808, 0.1564, 0.0032], ["S", 0.4812, 0.1566, 0.1302], ["W", 0.9809, 0.8235, 0.0654], ["S", 0.6462, 0.4887, 0.0014], ["S", 0.6487, 0.4896, 0.1294], ["W", 0.9803, 0.3224, 0.0657], ["S", 0.6473, 0.9895, 0.002], ["S", 0.6477, 0.9897, 0.1299], ["O", 0.6962, 0.2142, 0.3664], ["O", 0.8335, 0.7538, 0.4081], ["Ti", 0.1132, 0.1674, 0.5851], ["O", 0.0369, 0.2378, 0.4266], ["O", 0.1335, 0.0079, 0.5732], ["Ti", 0.9371, 0.2136, 0.6795], ["O", 0.4321, 0.7514, 0.7347], ["Ti", 0.1772, 0.3644, 0.3751], ["Ti", 0.2421, 0.1493, 0.3425], ["O", 0.1885, 0.7205, 0.5213], ["O", 0.2201, 0.9514, 0.4762], ["Ti", 0.2729, 0.8312, 0.4436], ["O", 0.8788, 0.4538, 0.549], ["O", 0.0731, 0.0258, 0.3926], ["Ti", 0.9712, 0.8315, 0.5516], ["O", 0.8468, 0.1283, 0.325], ["Ti", 0.0209, 0.5833, 0.49], ["O", 0.8366, 0.4866, 0.9002], ["O", 0.5253, 0.0918, 0.8822], ["O", 0.9169, 0.6845, 0.4989], ["O", 0.5558, 0.2519, 0.7304], ["O", 0.2967, 0.2118, 0.7626], ["O", 0.7479, 0.6365, 0.8195], ["Ti", 0.9199, 0.4586, 0.6277], ["O", 0.5872, 0.5637, 0.5921], ["O", 0.3159, 0.5363, 0.3926], ["O", 0.8761, 0.4991, 0.4213], ["Ti", 0.1226, 0.7724, 0.6648], ["Ti", 0.4766, 0.3483, 0.7609], ["O", 0.8214, 0.8693, 0.3096], ["O", 0.6065, 0.7664, 0.392], ["O", 0.0171, 0.1176, 0.6481], ["O", 0.0511, 0.3355, 0.7287], ["O", 0.236, 0.2086, 0.509], ["O", 0.3979, 0.0071, 0.5656], ["Ti", 0.7666, 0.5684, 0.44], ["O", 0.0164, 0.737, 0.6052], ["O", 0.6542, 0.2366, 0.583], ["O", 0.5755, 0.0245, 0.7772], ["O", 0.6314, 0.7776, 0.6573], ["O", 0.8375, 0.3381, 0.6911], ["O", 0.111, 0.5263, 0.6062], ["Ti", 0.9658, 0.8734, 0.3458], ["O", 0.008, 0.7329, 0.3387], ["O", 0.2815, 0.2692, 0.4082], ["Ti", 0.4625, 0.6627, 0.4382], ["O", 0.196, 0.2772, 0.3146], ["O", 0.457, 0.1954, 0.4694], ["O", 0.9593, 0.5892, 0.7973], ["O", 0.4132, 0.7894, 0.4573], ["O", 0.4173, 0.1802, 0.3297], ["O", 0.5749, 0.3599, 0.8292], ["Ti", 0.6507, 0.3987, 0.5695], ["O", 0.8025, 0.3292, 0.7917], ["Ti", 0.7944, 0.4948, 0.8295], ["O", 0.4385, 0.5183, 0.8038], ["O", 0.2873, 0.9597, 0.8097], ["O", 0.1387, 0.9772, 0.3028], ["Ti", 0.9239, 0.2991, 0.5297], ["O", 0.6331, 0.7434, 0.4951], ["Ti", 0.2614, 0.6739, 0.582], ["Ti", 0.011, 0.5599, 0.3524], ["O", 0.9411, 0.9451, 0.4873], ["Ti", 0.6084, 0.8878, 0.7137], ["O", 0.0661, 0.4428, 0.4935], ["O", 0.4047, 0.7752, 0.8463], ["O", 0.2848, 0.7902, 0.6383], ["O", 0.3103, 0.9116, 0.3742], ["O", 0.9119, 0.2801, 0.6084], ["Ti", 0.9948, 0.4654, 0.7532], ["Ti", 0.8313, 0.7893, 0.7744], ["O", 0.4545, 0.305, 0.5693], ["O", 0.414, 0.6446, 0.5724], ["O", 0.0941, 0.7547, 0.2346], ["O", 0.7023, 0.8423, 0.766], ["O", 0.9539, 0.3022, 0.2348], ["O", 0.173, 0.5496, 0.7873], ["O", 0.5624, 0.0159, 0.6698], ["Ti", 0.444, 0.9543, 0.8299], ["O", 0.7847, 0.0869, 0.7174], ["O", 0.1809, 0.658, 0.3166], ["O", 0.9979, 0.1739, 0.5317], ["O", 0.5545, 0.4929, 0.7084], ["Ti", 0.0869, 0.1235, 0.4618], ["Ti", 0.4045, 0.4519, 0.5629], ["O", 0.37, 0.9558, 0.2643], ["Ti", 0.5622, 0.0493, 0.5983], ["Ti", 0.2097, 0.8369, 0.3109], ["O", 0.7971, 0.221, 0.4746], ["O", 0.2467, 0.3529, 0.6012], ["O", 0.6533, 0.4592, 0.4978], ["Ti", 0.3267, 0.0937, 0.5234], ["O", 0.0022, 0.3786, 0.3609], ["O", 0.8846, 0.4728, 0.2971], ["O", 0.8157, 0.8108, 0.5813], ["Ti", 0.7698, 0.8548, 0.4489], ["Ti", 0.4629, 0.3573, 0.4496], ["O", 0.778, 0.0123, 0.4152], ["O", 0.5648, 0.9462, 0.3179], ["O", 0.8383, 0.7239, 0.7062], ["Ti", 0.6858, 0.6134, 0.6637], ["Ti", 0.5386, 0.1084, 0.3172], ["O", 0.1237, 0.6661, 0.4229], ["Ti", 0.6889, 0.1997, 0.7387], ["Ti", 0.6255, 0.775, 0.5787], ["Ti", 0.1878, 0.0155, 0.7681], ["O", 0.6314, 0.9397, 0.5688], ["Ti", 0.8388, 0.2867, 0.2907], ["Ti", 0.8428, 0.2104, 0.4043], ["O", 0.0078, 0.9365, 0.7923], ["O", 0.1692, 0.9303, 0.7037], ["O", 0.5944, 0.4714, 0.4018], ["Ti", 0.7142, 0.9409, 0.3408], ["Ti", 0.3581, 0.6387, 0.7938], ["O", 0.759, 0.4991, 0.6323], ["O", 0.0248, 0.5888, 0.6929], ["O", 0.4165, 0.4858, 0.4863], ["O", 0.6563, 0.2005, 0.2623], ["H", 0.9875, 0.237, 0.2295], ["H", 0.1534, 0.7538, 0.2055], ["H", 0.0223, 0.6573, 0.2411], ["H", 0.4152, 0.9069, 0.2494], ["H", 0.5349, 0.5715, 0.8175], ["H", 0.9343, 0.5233, 0.9089], ["H", 0.4927, 0.0943, 0.9187], ["H", 0.5506, 0.2692, 0.8457]]}, "structure_after_r2scan": {"lattice_angstrom": [[10.97, 0.0, 0.0], [-5.485, 9.5, 0.0], [0.0, 0.0, 24.458]], "sites_fractional": [["W", 0.1261, 0.6316, 0.0669], ["S", 0.7918, 0.2965, 0.0031], ["S", 0.7928, 0.299, 0.1314], ["W", 0.2919, 0.9655, 0.0675], ["S", 0.9598, 0.6328, 0.0034], ["S", 0.9565, 0.6296, 0.13], ["W", 0.1261, 0.1323, 0.0671], ["S", 0.7928, 0.7991, 0.0029], ["S", 0.7927, 0.7985, 0.1315], ["W", 0.2927, 0.4658, 0.067], ["S", 0.9592, 0.1321, 0.0031], ["S", 0.9596, 0.1322, 0.1314], ["W", 0.4602, 0.7988, 0.0672], ["S", 0.1255, 0.4651, 0.0027], ["S", 0.1263, 0.4657, 0.1313], ["W", 0.4593, 0.2997, 0.0673], ["S", 0.1262, 0.9658, 0.0029], ["S", 0.1255, 0.966, 0.1316], ["W", 0.6262, 0.6319, 0.067], ["S", 0.2926, 0.299, 0.0029], ["S", 0.2924, 0.2994, 0.1314], ["W", 0.7927, 0.9653, 0.0674], ["S", 0.4597, 0.6325, 0.0028], ["S", 0.4597, 0.6317, 0.1313], ["W", 0.6262, 0.1317, 0.0677], ["S", 0.2933, 0.7993, 0.0031], ["S", 0.293, 0.7986, 0.1309], ["W", 0.7912, 0.4637, 0.0664], ["S", 0.4591, 0.1322, 0.0041], ["S", 0.4592, 0.1327, 0.1316], ["W", 0.9594, 0.7996, 0.0671], ["S", 0.6253, 0.4651, 0.0026], ["S", 0.6263, 0.4654, 0.1313], ["W", 0.9592, 0.2987, 0.0674], ["S", 0.6262, 0.9654, 0.0032], ["S", 0.6264, 0.9653, 0.1319], ["O", 0.7097, 0.2329, 0.3628], ["O", 0.8437, 0.7655, 0.4077], ["Ti", 0.1218, 0.1817, 0.5844], ["O", 0.0461, 0.2466, 0.4247], ["O", 0.1449, 0.0242, 0.572], ["Ti", 0.9389, 0.214, 0.6791], ["O", 0.4361, 0.7562, 0.7337], ["Ti", 0.1874, 0.3768, 0.3746], ["Ti", 0.2511, 0.1612, 0.3411], ["O", 0.199, 0.7313, 0.5211], ["O", 0.2257, 0.9626, 0.477], ["Ti", 0.2832, 0.846, 0.4435], ["O", 0.8859, 0.4633, 0.5483], ["O", 0.0855, 0.0368, 0.3918], ["Ti", 0.9832, 0.8455, 0.5507], ["O", 0.8564, 0.1398, 0.3278], ["Ti", 0.0308, 0.5954, 0.4898], ["O", 0.825, 0.466, 0.8997], ["O", 0.524, 0.0915, 0.8799], ["O", 0.926, 0.6956, 0.4991], ["O", 0.5476, 0.2499, 0.7313], ["O", 0.2905, 0.2095, 0.7637], ["O", 0.7413, 0.6238, 0.8188], ["Ti", 0.9238, 0.461, 0.6269], ["O", 0.5987, 0.5718, 0.5905], ["O", 0.3259, 0.549, 0.3925], ["O", 0.8875, 0.5117, 0.421], ["Ti", 0.1292, 0.7738, 0.6643], ["Ti", 0.468, 0.3494, 0.7628], ["O", 0.8306, 0.8826, 0.3098], ["O", 0.6157, 0.7775, 0.3918], ["O", 0.0293, 0.1281, 0.6478], ["O", 0.0433, 0.3298, 0.7316], ["O", 0.2483, 0.2252, 0.5078], ["O", 0.4045, 0.017, 0.5652], ["Ti", 0.7765, 0.5802, 0.4384], ["O", 0.0274, 0.7513, 0.6048], ["O", 0.6651, 0.246, 0.5803], ["O", 0.5854, 0.0232, 0.776], ["O", 0.6392, 0.7766, 0.6585], ["O", 0.8357, 0.335, 0.6893], ["O", 0.1179, 0.5394, 0.6047], ["Ti", 0.9765, 0.8863, 0.3446], ["O", 0.0186, 0.745, 0.3395], ["O", 0.2906, 0.2819, 0.4069], ["Ti", 0.4718, 0.6748, 0.4385], ["O", 0.2019, 0.2876, 0.3136], ["O", 0.4634, 0.2039, 0.4672], ["O", 0.956, 0.5853, 0.798], ["O", 0.4236, 0.8027, 0.4569], ["O", 0.4272, 0.1945, 0.3294], ["O", 0.565, 0.3526, 0.8293], ["Ti", 0.6618, 0.4101, 0.5675], ["O", 0.7963, 0.3274, 0.7882], ["Ti", 0.7887, 0.48, 0.829], ["O", 0.4367, 0.5149, 0.8011], ["O", 0.2937, 0.9579, 0.8061], ["O", 0.1475, 0.9894, 0.3015], ["Ti", 0.9282, 0.3067, 0.5277], ["O", 0.6421, 0.7564, 0.4955], ["Ti", 0.2722, 0.6846, 0.5815], ["Ti", 0.0228, 0.5725, 0.3517], ["O", 0.9532, 0.9566, 0.4861], ["Ti", 0.6221, 0.8874, 0.7176], ["O", 0.0716, 0.4513, 0.492], ["O", 0.4063, 0.7744, 0.8448], ["O", 0.2965, 0.8003, 0.6381], ["O", 0.3163, 0.9252, 0.3742], ["O", 0.9227, 0.2882, 0.6072], ["Ti", 0.9857, 0.4618, 0.7523], ["Ti", 0.8339, 0.7775, 0.7763], ["O", 0.4644, 0.3144, 0.568], ["O", 0.4244, 0.6528, 0.5717], ["O", 0.0986, 0.7637, 0.2348], ["O", 0.7046, 0.8351, 0.7686], ["O", 0.9681, 0.3039, 0.2397], ["O", 0.1741, 0.5553, 0.7826], ["O", 0.5706, 0.0457, 0.6714], ["Ti", 0.4496, 0.9532, 0.8282], ["O", 0.7876, 0.0756, 0.7128], ["O", 0.1934, 0.6718, 0.3169], ["O", 0.0068, 0.1847, 0.5298], ["O", 0.5505, 0.4885, 0.7069], ["Ti", 0.0988, 0.1352, 0.4609], ["Ti", 0.4139, 0.4612, 0.5608], ["O", 0.3795, 0.9696, 0.2642], ["Ti", 0.5678, 0.0613, 0.5991], ["Ti", 0.2187, 0.849, 0.3102], ["O", 0.8031, 0.2283, 0.4727], ["O", 0.2562, 0.3668, 0.5996], ["O", 0.662, 0.4697, 0.4958], ["Ti", 0.3352, 0.1062, 0.5234], ["O", 0.0135, 0.3926, 0.3615], ["O", 0.8971, 0.4869, 0.2961], ["O", 0.827, 0.8264, 0.5795], ["Ti", 0.7802, 0.8661, 0.4489], ["Ti", 0.4739, 0.3677, 0.4476], ["O", 0.7869, 0.0225, 0.4157], ["O", 0.5739, 0.9615, 0.3189], ["O", 0.8385, 0.7172, 0.7076], ["Ti", 0.6845, 0.6115, 0.6644], ["Ti", 0.5486, 0.1227, 0.3156], ["O", 0.1351, 0.6805, 0.423], ["Ti", 0.6733, 0.192, 0.7321], ["Ti", 0.6354, 0.784, 0.5795], ["Ti", 0.188, 0.0115, 0.7679], ["O", 0.6374, 0.9478, 0.5732], ["Ti", 0.8445, 0.2985, 0.2903], ["Ti", 0.8552, 0.2224, 0.4019], ["O", 0.0106, 0.924, 0.7948], ["O", 0.1685, 0.93, 0.7025], ["O", 0.6058, 0.4819, 0.3996], ["Ti", 0.7207, 0.95, 0.3417], ["Ti", 0.3567, 0.6396, 0.7911], ["O", 0.7646, 0.5025, 0.6318], ["O", 0.0234, 0.5878, 0.6914], ["O", 0.4283, 0.4977, 0.4843], ["O", 0.6654, 0.2136, 0.2602], ["H", 0.0298, 0.2671, 0.2478], ["H", 0.1561, 0.7623, 0.2049], ["H", 0.0252, 0.6665, 0.2406], ["H", 0.4234, 0.9223, 0.2466], ["H", 0.5303, 0.5681, 0.8177], ["H", 0.9203, 0.5141, 0.9132], ["H", 0.4956, 0.0946, 0.917], ["H", 0.5396, 0.2611, 0.8455]]}, "definitions": "The barrier for holes is the channel's valence edge less the insulator's, and that for electrons is the insulator's conduction edge less the channel's. By our own rule, the glass's valence edge passes over one filled level for every 20 anions, which in oxides usually puts it 0.2 to 0.7 eV under the highest, and with nitrogen can put it further. Its conduction edge passes over up to as many empty levels that are spread over fewer than ten atoms.", "run_times": ["r²SCAN and HSE06 on the channel in our DFT code, 2 runs (3 to 12 atoms): 22 to 28 s each on 16 vCPUs (AMD EPYC, Intel Xeon).", "melt, quench and vibrations of the glass with PET-MAD, 6 runs (105 atoms): 1,273 to 3,228 s each on 4 vCPUs (AMD EPYC, Intel Xeon).", "r²SCAN relaxation of the glass in our DFT code, 6 runs (105 atoms): 143 to 1,404 s each on 16 vCPUs (AMD EPYC, Intel Xeon).", "levels of the glass in our DFT code, once with HSE06 and twice with dielectric-dependent PBE0, 6 runs (105 atoms): 282 to 732 s each on 16 vCPUs (AMD EPYC).", "melt and quench of the film with PET-MAD, 16 runs (126 atoms): 887 to 2,590 s each on 4 vCPUs (AMD EPYC, Intel Xeon).", "relaxation of the sheet on the film with PET-MAD and D3, 16 runs (162 atoms): 383 to 640 s each on 4 vCPUs (AMD EPYC).", "r²SCAN+rVV10 relaxation of the stack in our DFT code, 16 runs (162 atoms): 61 to 363 s each on 16 vCPUs (AMD EPYC, Intel Xeon)."]}